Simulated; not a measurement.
{"formula": "Ag3ClF5", "space_group": "C2/m", "property": "relaxed structure and formation energy", "method": {"name": "r²SCAN", "program": "dft", "known_error": "On oxides and halides in our tests, it missed measured formation enthalpies by 0.07 eV per atom and volumes by 1% on average. Its competing phases and elements may have used any of our builds. Put on one zero, their energies agreed within 0.13 meV per atom in nine of ten, but about one magnetic run in fifty ended in another state."}, "notes": ["The hull is built from a list of measured and predicted phases of these elements, in the same method. Most of those were relaxed by a learned potential and then loosely by DFT, which in a few left the potential's cell as it was.", "In our tests the cohesive energies of 22 transition metals missed by 0.4 eV per atom on average, and a compound carries its elements' errors in proportion.", "The states at the Fermi level are averaged over about 0.1 eV.", "A label such as Ag1 counts that element's sites, in the structure's order.", "The formation energy is relative to fcc Ag, Cl₂ molecules and F₂ molecules.", "Our list of phases has no other structure of this formula, so none was compared.", "Without a U, r²SCAN can turn an insulating oxide or halide with moments into a metal.", "r²SCAN can give a metal moments that are too large, or that the real one lacks, and can choose the wrong order."], "caution": "Some of these results are doubtful; see the notes after them.", "structure": {"cell": {"a": 10.372, "b": 6.947, "c": 8.459, "beta": 109.38}, "sites": [["Ag", "2a", 0, 0, 0], ["Ag", "2c", 0, 0, 0.5], ["Ag", "4i", 0.3299, 0, 0.8324], ["Ag", "4i", 0.3606, 0, 0.3098], ["Cl", "4i", 0.1298, 0, 0.3065], ["F", "4g", 0, 0.2977, 0], ["F", "4i", 0.239, 0, 1.0092], ["F", "4i", 0.427, 0, 0.6527], ["F", "8j", 0.1469, 0.2041, 0.6819]], "relaxed_in": "r²SCAN", "before_relaxation": {"source": "a calculated one from the Alexandria database", "space_group": "C2/m", "cell": {"a": 10.322, "b": 7.183, "c": 8.787, "beta": 110.25}, "sites": [["Ag", "2a", 0, 0, 0], ["Ag", "2c", 0, 0, 0.5], ["Ag", "4i", 0.3289, 0, 0.8373], ["Ag", "4i", 0.356, 0, 0.3174], ["Cl", "4i", 0.1206, 0, 0.3041], ["F", "4g", 0, 0.2966, 0], ["F", "4i", 0.219, 0, 0.9979], ["F", "4i", 0.4342, 0, 0.6668], ["F", "8j", 0.1512, 0.2081, 0.6751]]}}, "values": {"formation_energy_eV_per_atom": -1.155, "energy_above_hull_meV_per_atom": 41, "cohesive_energy_eV_per_atom": 2.74, "band_gap_eV": 0.0, "states_at_fermi_level_per_eV_per_atom": 0.22, "unenhanced_sommerfeld_coefficient_mJ_per_K2_per_mol_of_atoms": 0.52, "density_g_per_cm3": 5.25, "volume_Å3_per_atom": 15.97, "magnetic_order": "ferrimagnetic", "kind_of_order_is_decided_in_this_method": false, "net_moment_μB_per_formula_unit": 0.01, "dimensions_of_bonding": 3, "is_polar": false, "nearest_neighbours_Å": {"Ag–F": 2.02, "Ag–Cl": 2.39}, "neighbours": {"Ag1": "4 F (2 at 2.07 and 2 at 2.45 Å, the nearest two 180° apart) and 2 Cl at 2.49 Å [AgF₄Cl₂ octahedron, uneven bonds, angles 77 to 103°]", "Ag2": "4 F at 2.27 Å and 2 Cl at 2.44 Å [AgF₄Cl₂ octahedron, angles 77 to 103°]", "Ag3": "6 F at 2.02 to 2.37 Å [AgF₆ octahedron, uneven bonds, angles 73 to 106°]", "Ag4": "5 F (3 at 2.06 to 2.12, 1 at 2.43 and 1 at 2.75 Å) and 1 Cl at 2.39 Å [AgF₅Cl octahedron, uneven bonds, angles 79 to 108°]", "Cl": "3 Ag (1 at 2.39, 1 at 2.44 and 1 at 2.49 Å)", "F1": "3 Ag (1 at 2.07 and 2 at 2.33 Å)", "F2": "3 Ag (1 at 2.02, 1 at 2.43 and 1 at 2.45 Å)", "F3": "3 Ag (1 at 2.08, 1 at 2.12 and 1 at 2.75 Å, the nearest two 128° apart)", "F4": "3 Ag (1 at 2.06, 1 at 2.27 and 1 at 2.37 Å)"}, "shortest_distances_of_other_pairs_Å": {"Ag–Ag": 3.54}, "lowest_mixture_of_other_formulas": [{"formula": "AgF2", "space_group": "Pbca", "share_of_atoms": 0.833, "formation_energy_eV_per_atom": -1.328, "structure_is_from": "the Materials Project"}, {"formula": "Ag3Cl5", "space_group": "C2/m", "share_of_atoms": 0.148, "formation_energy_eV_per_atom": -0.584, "structure_is_by_analogy": true}, {"formula": "Cl2", "space_group": "Cmce", "share_of_atoms": 0.018, "formation_energy_eV_per_atom": -0.108, "structure_is_from": "the Materials Project"}], "energy_above_that_mixture_meV_per_atom": 41}, "notes_on_the_results": {"notes": ["DFT reaches this structure both by itself and after a learned potential has taken the relaxation's first steps. No distortion of lower symmetry was looked for, except any that an order of spins or orbitals brings, so the crystal may be unstable against one.", "Another order lies about as low in the rougher runs, and the net moment is small, so the kind of order isn't decided.", "Through their 2 Cl and 4 F, Ag1 and Ag2 each share edges with 2 Ag, and corners with 8 Ag (Ag–F/Cl–Ag 118 to 140°). Through its 6 F, Ag3 shares edges with 2 Ag, and corners with 8 Ag (Ag–F–Ag 125 to 139°). Through its 1 Cl and 5 F, Ag4 shares edges with 2 Ag, and corners with 8 Ag (Ag–F/Cl–Ag 125 to 140°).", "It has no gap, as the valence and conduction bands overlap, by at least 0.41 eV."]}, "run_times": {"relaxation_and_ground_state": ["The learned potential PET-MAD, first guess at the structure, which DFT may not use (18 atoms): 16 s on 4 vCPUs (Intel Xeon).", "r²SCAN single point, 3 runs (18 atoms): from 14 s (75 k-points, light settings) to 33 s (45 k-points, spin-polarised) on 4 vCPUs (Intel Xeon), summing to 74 s.", "r²SCAN single point, 18 runs (spin-polarised): from 6 s (18 atoms, 75 k-points, light settings) to 2.1 min (36 atoms, 192 k-points) on 16 vCPUs, summing to 7.8 min.", "r²SCAN relaxation (18 atoms, 144 k-points, spin-polarised, 13 steps): 7.2 min on 16 vCPUs (AMD EPYC).", "r²SCAN relaxation, 2 runs (spin-polarised): 13 s (18 atoms, 48 k-points, 7 steps) and 44 s (36 atoms, 72 k-points, 5 steps) on 16 vCPUs (AMD EPYC).", "r²SCAN single point with band energies, 5 runs (18 atoms, 384 k-points, spin-polarised): from 24 s (bands at 30 k-points) to 82 s (bands at 10 k-points) on 16 vCPUs, summing to 3.4 min.", "Together these used 5.3 vCPU-hours."]}}